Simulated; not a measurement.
{"material": "amorphous Si₃N₄", "defect": "W in place of Si", "method": "These results are calculated by density functional theory, in the hybrid HSE06 unless a key names another functional. The film is modelled by 6 periodic cells, with no surface, which were chosen from 32 for a low energy, a wide gap and few dangling bonds. First learned NEP potentials quenched them from the melt at about 20 K/ps and a chosen density, with springs against gas molecules, and the learned PET-MAD-S 1.6 annealed those. r²SCAN then aged each by keeping whichever of over 100 local disturbances lowered it, and r²SCAN+rVV10 relaxed it to zero stress. Plain r²SCAN then relaxed its atoms once more. Each site is a random Si atom of a cell. The film only relaxes about the defect, and isn't melted or annealed with it, so an impurity that was there during growth may be bonded otherwise. Our plane-wave PAW DFT code relaxed each charge at fixed volume and spin, first in r²SCAN (500 eV) from distorted starts and from the neighbouring charges' structures, and then in HSE06 (450 eV) from the best of those, at Γ. Spin–orbit coupling and zero-point motion are left out. Charged cells have Kumagai and Oba's correction, and vertical levels that of Gake et al., both in our own code, with the film's dielectric constants from perturbation theory in r²SCAN, at Γ in one to three of its cells.", "known_error": "In our tests, mostly on vacancies, H and main-group guests in oxides and nitrides, a site's thermodynamic level in HSE06 moved by 0.05 eV in VASP at the same structures (root mean square), by 0.2 in a cell four times as large, and by 0.2 with 60% more starts, which moved a mean of six sites by 0.1. Most hardly moved, and a few by 1 eV or more. Those starts moved HSE06's vertical levels by 0.4 eV, and formation energies in both HSE06 and r²SCAN by 0.2, apart from two sites in Si₃N₄. Where we compared them, HSE06's gaps of such cells lay from about 1.5 eV under measured ones (SiO₂ and AlN) to about 1 over (Nb₂O₅), so whether a level near an edge is in a real film's gap isn't settled.", "check_against_measurements": "We found no measured level of an identified defect in an amorphous nitride. In HSE06, eleven vertical levels in amorphous oxides were 0.9 eV from measured absorption, photoemission and detrapping energies (root mean square), which misses our bar of 0.6, though an absorption also has the attraction that these leave out. The error in a change was 1.2 eV, against 2.1 for predicting none. HSE06's thermodynamic levels in two silicate glasses failed against redox potentials in melts: under 80% of pairs were in order, and changes were worse than predicting none. A melt compensates each charge and these cells don't, and the errors follow the defect's charge, by about 1 eV for each unit.", "definitions": "A level is the Fermi level at which two relaxed charges are equal in energy, whatever barrier lies between them. A vertical level keeps the atoms of its first charge, and has no attraction between electron and hole. Each method's edges are its own highest filled and lowest empty levels of the same cell with nothing added. They can be tail states, and they and the film's own traps can lie on the miscoordinated atoms that a fast quench leaves. U is the level at which a charge gains an electron less that at which it loses one. It is given only at sites where every carrier is on or beside the defect, and the spin on the W changes in both steps with no bond between anions made or broken, so its mean needn't be the difference of the mean levels. A carrier counts as spread if under about half of it lies in a sphere of 15 atoms' volume. So small a cell can't hold a shallow, hydrogen-like state. A state with no unpaired electron is spin-restricted. Each method has its own state of each charge, which is the lowest that it found, except that one with a spread carrier has to be 0.7 eV lower to count, and one with a carrier trapped elsewhere 0.5 eV. Charges that weren't tried can be lower, as the film itself can trap further carriers. A bond is any contact within 0.45 Å of the covalent radii's sum that no third atom bridges at over 80°. Formation energies have the Fermi level at the method's own valence edge, and exchange atoms with bcc W and Si. They leave out what the glass itself gained, where undoing the defect shows a gain. If the W held all the change, its formal valence would be the charge plus 4. An atom's spin or share is that in its Voronoi cell.", "charges_tried": ["+2", "+1", "0", "−1"], "site": "2 of 6", "place_angstrom": [4.62, 8.1, 0.63], "bonds_of_the_Si_that_was_there_in_r2scan": "N at 1.75, N at 1.76, N at 1.78, N at 1.80 Å", "the_host_cells_atoms_by_number_of_bonds_in_r2scan": {"N": {"2": 1, "3": 60, "4": 3}, "Si": {"4": 46, "5": 2}}, "structure_before_relaxing_made_from_the_r2scan_host": {"lattice_angstrom": [[10.619, -0.158, -0.106], [-0.158, 10.69, -0.141], [-0.106, -0.141, 10.479]], "positions_angstrom": {"N1": [0.55, 4.46, 7.62], "N2": [4.6, 6.64, 1.6], "N3": [0.06, 0.04, 9.48], "N4": [8.17, 7.61, 5.54], "N5": [5.01, 1.41, 7.91], "N6": [9.99, 6.92, 7.73], "N7": [3.79, 0.19, 2.84], "N8": [1.54, 6.43, 2.78], "N9": [5.34, 2.45, 2.53], "N10": [9.63, 4.79, 9.61], "N11": [8.57, 9.39, 0.23], "N12": [2.85, 2.61, 3.83], "N13": [8.96, 4.4, 1.33], "N14": [6.06, 8.9, 1.23], "N15": [9.39, 5.34, 3.94], "N16": [0.97, 1.73, 7.36], "N17": [8.9, 1.53, 7.37], "N18": [7.3, 2.91, 9.3], "N19": [1.65, 4.62, 5.12], "N20": [2.07, 8.1, 8.61], "N21": [0.48, 9.07, 1.73], "N22": [0.34, 3.34, 2.8], "N23": [2.88, 5.61, 7.9], "N24": [4.03, 3.67, 6.18], "N25": [1.42, 6.94, 6.08], "N26": [4.28, 9.87, 5.14], "N27": [3.47, 9.45, 0.34], "N28": [5.15, 1.53, 4.97], "N29": [1.36, 10.52, 4.1], "N30": [-0.05, 8.21, 4.43], "N31": [8.09, 2.64, 3.16], "N32": [10.11, 2.69, 4.92], "N33": [9.4, 1.93, 0.3], "N34": [3.03, 3.09, 8.62], "N35": [6.72, 2.96, 6.47], "N36": [8.3, 8.12, 2.8], "N37": [1.63, 1.11, 1.49], "N38": [6.93, 7.29, 7.66], "N39": [3.98, 5.3, 3.74], "N40": [2.85, 8.22, 4.15], "N41": [4.43, 7.19, 9.51], "N42": [4.89, 9.41, 8.45], "N43": [5.58, 4.73, 8.1], "N44": [5.77, 7.71, 4.06], "N45": [2.2, 6.57, 0.4], "N46": [4.1, 1.62, 0.25], "N47": [9.72, 0.06, 5.54], "N48": [6.36, 5.55, 5.37], "N49": [7.35, 0.08, 9.34], "N50": [6.81, -0.2, 6.52], "N51": [6.74, 5.3, 2.7], "N52": [0.83, 9.57, 6.78], "N53": [9.88, 0.44, 2.74], "N54": [7.0, 0.95, 1.13], "N55": [2.98, 3.95, 1.55], "N56": [4.83, 7.48, 6.45], "N57": [7.17, 5.92, -0.07], "N58": [9.87, 6.99, 0.83], "N59": [8.34, 4.55, 7.32], "N60": [5.41, 4.22, 0.36], "N61": [8.78, 9.35, 7.65], "N62": [2.68, 0.18, 8.81], "N63": [6.59, 10.54, 3.47], "N64": [0.72, 2.88, 10.04], "Si65": [0.19, 9.79, 5.16], "Si66": [0.58, 10.62, 2.52], "Si67": [3.36, 0.32, 1.18], "Si68": [1.91, 2.86, 2.38], "Si69": [5.16, 2.37, 6.41], "Si70": [6.01, 0.01, 8.06], "Si71": [3.22, 4.07, 4.69], "Si72": [8.54, 7.73, 7.23], "Si73": [5.89, 0.03, 5.09], "Si74": [6.84, 1.52, 2.72], "Si75": [4.31, 8.19, 5.04], "Si76": [7.69, 1.59, 10.31], "Si77": [8.51, -0.06, 6.72], "Si78": [5.98, 5.63, 1.19], "Si79": [5.6, 5.83, 3.87], "Si80": [3.21, 9.35, 9.07], "Si81": [0.13, 4.29, 4.31], "Si82": [1.45, 7.29, 4.33], "Si83": [6.7, 8.83, 2.92], "Si84": [3.69, 1.57, 9.02], "Si85": [9.71, 1.98, 3.33], "Si86": [8.93, 9.93, 9.21], "Si87": [9.95, 3.58, 0.15], "Si88": [8.23, 4.39, 2.87], "Si89": [1.65, 5.39, 6.66], "Si90": [4.47, 3.08, 1.15], "Si91": [3.94, 4.32, 7.79], "Si92": [1.3, 3.11, 8.44], "Si93": [10.22, 1.64, 6.21], "Si94": [6.99, 10.07, 0.37], "Si95": [4.25, 1.71, 3.57], "Si96": [9.39, 8.5, 1.46], "Si97": [3.05, 5.73, 2.02], "Si98": [9.09, 7.19, 4.14], "Si99": [6.51, 7.19, 5.89], "Si100": [0.37, 1.46, 0.15], "Si101": [1.14, 0.17, 8.07], "Si102": [8.85, 5.76, 0.32], "Si103": [7.93, 2.86, 7.65], "Si104": [2.77, 6.66, 9.3], "Si105": [0.94, 7.31, 1.36], "Si106": [5.31, 7.75, 8.09], "Si107": [6.71, 4.64, 6.7], "Si108": [2.96, 9.94, 4.0], "Si109": [6.38, 4.36, 9.57], "Si110": [0.9, 7.96, 7.35], "Si111": [9.78, 5.19, 8.0], "W112": [4.62, 8.1, 0.63]}}, "gap_in_hse06_ev": 4.48, "gap_in_r2scan_ev": 3.59, "levels": [{"charges": "+2/+1", "above_valence_edge_in_hse06_ev": 0.28, "below_conduction_edge_in_hse06_ev": 4.2, "above_valence_edge_in_r2scan_ev": -0.18}, {"charges": "+1/0", "above_valence_edge_in_hse06_ev": 2.14, "below_conduction_edge_in_hse06_ev": 2.34, "above_valence_edge_in_r2scan_ev": 1.55}, {"charges": "0/−1", "above_valence_edge_in_hse06_ev": 2.7, "below_conduction_edge_in_hse06_ev": 1.77, "above_valence_edge_in_r2scan_ev": 2.05}], "vertical_levels": [{"from_charge": "+2", "to_charge": "+1", "above_valence_edge_in_hse06_ev": 0.94, "below_conduction_edge_in_hse06_ev": 3.54}, {"from_charge": "+1", "to_charge": "+2", "above_valence_edge_in_hse06_ev": -0.36, "below_conduction_edge_in_hse06_ev": 4.84, "notes_on_hse06": ["Here it lies within the valence band."]}, {"from_charge": "+1", "to_charge": "0", "above_valence_edge_in_hse06_ev": 2.84, "below_conduction_edge_in_hse06_ev": 1.64}, {"from_charge": "0", "to_charge": "+1", "above_valence_edge_in_hse06_ev": 1.28, "below_conduction_edge_in_hse06_ev": 3.2}, {"from_charge": "0", "to_charge": "−1", "above_valence_edge_in_hse06_ev": 3.8, "below_conduction_edge_in_hse06_ev": 0.68}, {"from_charge": "−1", "to_charge": "0", "above_valence_edge_in_hse06_ev": 1.55, "below_conduction_edge_in_hse06_ev": 2.93}], "u_by_charge_in_hse06_ev": {"+1": 1.86, "0": 0.57}, "states_in_hse06": [{"charge": "+2", "unpaired_electrons": 0, "lowest_of_the_charges_tried_at_fermi_levels": "below 0.28 eV", "formation_energy_in_r2scan_ev": 1.99, "correction_included_in_hse06_ev": 1.21, "bonds_of_the_added_W": "N at 1.83, N at 1.89, N at 1.92, N at 1.95, N at 2.35 Å", "other_minima": [{"uncorrected_energy_over_this_in_hse06_ev": 0.24, "unpaired_electrons": 2, "carriers": "some trapped elsewhere in the film"}], "unpaired_electrons_tried_in_either_method": [0, 2], "starts": {"HSE06": 2, "r²SCAN": 14}, "largest_force_ev_per_angstrom": 0.036, "relaxed_positions_of_atoms_that_moved_over_0.15_angstrom": {"N2": [4.59, 6.45, 1.68], "N20": [2.14, 8.16, 8.46], "N27": [3.35, 9.57, 0.25], "N45": [2.37, 6.92, 0.34], "Si80": [3.17, 9.45, 8.95], "Si97": [3.13, 5.57, 2.31], "Si104": [2.72, 6.71, 9.17], "W112": [4.44, 8.0, 0.61]}}, {"charge": "+1", "unpaired_electrons": 1, "carriers": "on or beside the defect", "lowest_of_the_charges_tried_at_fermi_levels": "above 0.28 eV and below 2.14 eV", "formation_energy_in_r2scan_ev": 1.81, "correction_included_in_hse06_ev": 0.39, "bonds_of_the_added_W": "N at 1.91, N at 1.92, N at 1.96, N at 1.97, N at 2.39 Å", "atoms_with_most_spin": [{"atom": "W112", "spin": 0.77}], "unpaired_electrons_tried_in_either_method": [1], "starts": {"HSE06": 1, "r²SCAN": 7}, "largest_force_ev_per_angstrom": 0.006, "relaxed_positions_of_atoms_that_moved_over_0.15_angstrom": {"N2": [4.62, 6.43, 1.71], "N20": [2.12, 8.15, 8.47], "N27": [3.31, 9.59, 0.26], "N45": [2.34, 6.85, 0.33], "Si97": [3.13, 5.59, 2.28], "W112": [4.4, 8.02, 0.66]}}, {"charge": "0", "unpaired_electrons": 2, "carriers": "on or beside the defect", "lowest_of_the_charges_tried_at_fermi_levels": "above 2.14 eV and below 2.70 eV", "formation_energy_in_r2scan_ev": 3.36, "bonds_of_the_added_W": "N at 1.98, N at 2.01, N at 2.02, N at 2.04, N at 2.37 Å", "atoms_with_most_spin": [{"atom": "W112", "spin": 1.46}, {"atom": "N41", "spin": 0.12, "from_the_added_atom_angstrom": 2.0, "bonds": "Si at 1.72, Si at 1.74, W at 2.02 Å"}], "other_minima": [{"uncorrected_energy_over_this_in_hse06_ev": 0.11, "unpaired_electrons": 0}], "unpaired_electrons_tried_in_either_method": [0, 2], "starts": {"HSE06": 2, "r²SCAN": 11}, "largest_force_ev_per_angstrom": 0.033, "relaxed_positions_of_atoms_that_moved_over_0.15_angstrom": {"N2": [4.68, 6.4, 1.82], "N27": [3.21, 9.64, 0.25], "N41": [4.48, 7.04, 9.44], "N45": [2.38, 6.83, 0.38], "N62": [2.68, 0.24, 8.67], "Si97": [3.14, 5.6, 2.27], "W112": [4.35, 8.09, 0.75]}}, {"charge": "−1", "unpaired_electrons": 1, "carriers": "on or beside the defect", "lowest_of_the_charges_tried_at_fermi_levels": "above 2.70 eV", "formation_energy_in_r2scan_ev": 5.41, "correction_included_in_hse06_ev": -0.01, "bonds_of_the_added_W": "N at 1.91, N at 1.93, N at 1.98, N at 2.11 Å", "atoms_with_most_spin": [{"atom": "W112", "spin": 0.78}], "other_minima": [{"uncorrected_energy_over_this_in_hse06_ev": 0.48, "unpaired_electrons": 1}, {"uncorrected_energy_over_this_in_hse06_ev": 0.66, "unpaired_electrons": 3, "carriers": "some trapped elsewhere in the film"}], "unpaired_electrons_tried_in_either_method": [1, 3], "starts": {"HSE06": 3, "r²SCAN": 13}, "largest_force_ev_per_angstrom": 0.01, "relaxed_positions_of_atoms_that_moved_over_0.15_angstrom": {"N2": [4.72, 6.59, 1.68], "N14": [6.19, 8.9, 1.69], "N27": [3.35, 9.63, 0.24], "N41": [4.45, 7.08, 9.4], "N42": [4.77, 9.42, 8.3], "N44": [5.87, 7.72, 4.19], "N63": [6.7, 10.61, 3.6], "Si80": [3.13, 9.43, 8.96], "Si83": [6.88, 8.86, 3.18], "Si94": [6.79, 9.87, 0.4], "W112": [4.76, 8.35, 0.54]}}]}